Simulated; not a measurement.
{"formula": "GaV2O6", "space_group": "Cm", "property": "phonon spectrum", "method": {"name": "harmonic phonons by finite displacements in r²SCAN+U", "program": "Our DFT code for the forces and phonopy 4.13 for the interpolation, with our own scripts for the force constants and sums", "known_error": "In our tests of r²SCAN, 11 of 136 crystals with a measured structure had an imaginary mode, and in 7 crystals whose lowest mode was at 20i to 73i cm⁻¹, VASP's lay within 9 cm⁻¹ of it."}, "notes": ["The force constants are from frozen waves at 6 distinct wavevectors, on a superlattice that is at least 6 Å across.", "The LO–TO splitting is from Born charges and ε∞ found by perturbation theory in our DFT code with PBEsol+U, on the crystal as relaxed in PBEsol+U, with a U of 2.4 eV on V, so the longitudinal modes and the highest frequency are less sure than the rest.", "The optical frequencies at Γ are without the shift of the longitudinal modes.", "The zone's boundary is listed only where a wave doubles the cell.", "The dispersion's lines are in the reciprocal axes of the conventional cell, and run from Γ up to the wave that doubles the primitive cell. A point with * is interpolated, which is least sure for the lowest branches, and can make a real mode imaginary. At ζ = 0 the longitudinal modes have their shift for that direction. On a superlattice under 10 Å across, a low mode with * can be off by half or more, as one was in our test of HfVGe.", "A negative frequency is an imaginary one.", "Wavevectors q are in the reciprocal axes of the conventional cell.", "The remaining notes are on the crystal's structure and ground state.", "r²SCAN+U can choose the wrong magnetic order, or give one to a crystal that really has none.", "A U can give moments to a compound with one d electron that really has none, as it does the metal SrVO₃, and VO₂, whose ions really pair."], "caution": "Some of these results are doubtful; see the notes after them.", "structure": {"cell": {"a": 9.725, "b": 3.319, "c": 6.968, "beta": 95.01}, "sites": [["Ga", "2a", 0, 0, 0], ["V", "2a", 0.2427, 0, 0.6736], ["V", "2a", 0.7269, 0, 0.294], ["O", "2a", 0.091, 0, 0.765], ["O", "2a", 0.1722, 0, 0.3825], ["O", "2a", 0.3675, 0, 0.8583], ["O", "2a", 0.5891, 0, 0.0893], ["O", "2a", 0.7855, 0, 0.5844], ["O", "2a", 0.8737, 0, 0.1889]], "relaxed_in": "r²SCAN+U (U = 1 eV on V)", "starting_structure": "a calculated one from the Alexandria database"}, "values": {"has_imaginary_modes": true, "most_imaginary_frequency_cm-1": -101, "most_imaginary_at": "q = (1, 0, 0)", "highest_frequency_cm-1": 1051, "optical_frequencies_at_gamma_cm-1": [-52, 90, 167, 174, 218, 226, 233, 254, 273, 276, 304, 369, 400, 438, 457, 500, 536, 555, 617, 638, 745, 779, 929, 989], "highest_longitudinal_frequency_at_gamma_cm-1": 1051, "frequencies_at_zone_boundary_cm-1": {"q = (1, 0, 0)": [-101, 104, 111, 130, 136, 153, 192, 200, 213, 232, 266, 272, 286, 308, 332, 413, 432, 467, 503, 540, 565, 616, 659, 745, 821, 972, 1035], "q = (0, 0, 1/2)": [-96, 57, 97, 104, 145, 152, 156, 199, 210, 238, 248, 282, 292, 299, 388, 424, 443, 453, 499, 538, 588, 616, 662, 745, 803, 972, 990], "q = (1/2, 1/2, 0)": [-79, 115, 132, 147, 168, 205, 215, 220, 234, 271, 305, 326, 345, 349, 381, 386, 406, 462, 519, 525, 562, 621, 742, 754, 841, 915, 944], "q = (1/2, 1/2, 1/2)": [-76, 103, 128, 149, 151, 192, 225, 241, 257, 266, 303, 307, 333, 361, 371, 397, 416, 464, 509, 524, 565, 620, 742, 755, 841, 915, 943], "q = (1, 0, 1/2)": [-57, 62, 93, 109, 130, 156, 184, 185, 203, 250, 253, 283, 288, 322, 343, 384, 440, 456, 503, 539, 563, 616, 654, 746, 875, 946, 1041]}, "dispersion_cm-1": {"(ζ, 0, 0)": {"ζ = 0": [-52, 0, 0, 0, 103, 174, 194, 218, 233, 246, 270, 275, 276, 304, 384, 401, 438, 457, 500, 539, 565, 617, 662, 745, 798, 965, 1028], "ζ = 1/2*": [-87, 43, 78, 86, 146, 160, 183, 213, 233, 234, 258, 275, 281, 308, 360, 410, 433, 462, 502, 540, 564, 617, 661, 745, 810, 968, 1032], "ζ = 1": [-101, 104, 111, 130, 136, 153, 192, 200, 213, 232, 266, 272, 286, 308, 332, 413, 432, 467, 503, 540, 565, 616, 659, 745, 821, 972, 1035]}, "(0, ζ, 0)": {"ζ = 0": [0, 0, 0, 81, 90, 167, 194, 226, 229, 235, 254, 273, 285, 304, 369, 400, 438, 457, 507, 536, 555, 638, 744, 779, 804, 929, 989], "ζ = 1/2*": [-82, 118, 143, 154, 174, 188, 205, 222, 240, 277, 294, 333, 346, 353, 378, 387, 403, 462, 517, 526, 564, 621, 743, 752, 841, 914, 943], "ζ = 1": [-101, 104, 111, 130, 136, 153, 192, 200, 213, 232, 266, 272, 286, 308, 332, 413, 432, 467, 503, 540, 565, 616, 659, 745, 821, 972, 1035]}, "(0, 0, ζ)": {"ζ = 0": [-52, 0, 0, 0, 98, 174, 194, 218, 230, 233, 265, 273, 275, 306, 378, 407, 449, 457, 500, 539, 591, 617, 658, 745, 800, 968, 991], "ζ = 1/4*": [-84, 36, 76, 77, 107, 166, 180, 205, 221, 243, 256, 279, 281, 301, 383, 417, 441, 459, 499, 539, 590, 616, 660, 745, 802, 970, 990], "ζ = 1/2": [-96, 57, 97, 104, 145, 152, 156, 199, 210, 238, 248, 282, 292, 299, 388, 424, 443, 453, 499, 538, 588, 616, 662, 745, 803, 972, 990]}}, "density_of_states": {"bin_width_cm-1": 100, "percent_of_modes": [4, 18, 18, 15, 10, 10, 5, 6, 4, 6, 1], "percent_imaginary": 3.5}, "mean_frequency_cm-1": null, "zero_point_energy_meV_per_atom": null, "vibrational_entropy_J_per_K_mol_atoms": null, "isochoric_heat_capacity_J_per_K_mol_atoms": null}, "ground_state": {"method": "r²SCAN+U", "program": "our DFT code", "energy_above_hull_meV_per_atom": 79, "magnetic_order": "ferromagnetic", "kind_of_order_is_decided_in_this_method": false}, "notes_on_the_results": {"notes": ["There are imaginary modes at 6 of the 6 wavevectors that were calculated. The lowest calculated mode is 101i cm⁻¹ at the zone-boundary point q = (1, 0, 0). It has 43% of its kinetic energy on Ga, 43% on O and 14% on V, and moves the atoms mostly along b. O moves furthest. So the crystal would distort at 0 K, unless zero-point motion prevents it. Heat can make such a structure stable, which harmonic phonons can't show.", "The sums over the modes don't count as values, since they need every mode to be real. With every imaginary mode, which is 3.5% of all, taken as a real one of the same size, the sums over the zone give a mean frequency of 405 cm⁻¹, a zero-point energy of 75.3 meV per atom, and at 298 K an entropy of 18.5 and a heat capacity of 18.0 J/(K·mol of atoms). The lowest gap in the spectrum runs from 591 to 615 cm⁻¹.", "The forces are those of its calculated ferromagnetic order at 0 K.", "The remaining notes are on the crystal's structure and ground state.", "The magnetic order is undecided, since the lowest states are too close to rank with confidence.", "The gap depends on the order: in r²SCAN+U and on the same k-points, another state, with opposed spins and no net moment, has a gap that is 0.08 eV wider."]}, "run_times": {"this_property": ["Our DFT code, r²SCAN+U single point, 145 runs (spin-polarised): from 21 s (9 atoms, 480 k-points) to 2.6 min (18 atoms, 240 k-points) on 16 vCPUs, summing to 2.1 h.", "Our DFT code, PBEsol+U single point, 5 runs (9 atoms, spin-polarised): from 9 s (48 k-points, light settings) to 44 s (384 k-points) on 4 vCPUs (AMD EPYC), summing to 96 s.", "Our DFT code, PBEsol+U search for the lowest filling of the orbitals, 2 runs (9 atoms, 30 k-points, spin-polarised, light settings): 8 to 9 s each on 4 vCPUs (AMD EPYC).", "Our DFT code, PBEsol+U relaxation (9 atoms, 162 k-points, spin-polarised, 10 steps): 20 s on 16 vCPUs (AMD EPYC).", "Our DFT code, PBEsol+U single point with band energies (9 atoms, 384 k-points, bands at 282 k-points, spin-polarised): 29 s on 16 vCPUs (AMD EPYC).", "Our DFT code, PBEsol+U single point with band energies (9 atoms, 384 k-points, bands at 24 k-points, spin-polarised): 50 s on 4 vCPUs (AMD EPYC).", "Our DFT code, PBEsol+U DFPT permittivity and Born charges with their ground state (9 atoms, 384 k-points, 384-point k-mesh for the field's response in a reduced basis, 1,440-point k-mesh for the sum of the electric susceptibility, spin-polarised): 4.3 min on 16 vCPUs (AMD EPYC).", "phonopy, phonon spectrum and thermal properties from given force constants (9 atoms): 4 s on 4 vCPUs (AMD EPYC).", "phonopy, phonon density of states from given force constants (9 atoms): 2 s on 4 vCPUs (AMD EPYC).", "phonopy, phonon dispersion from given force constants (9 atoms): 1 s on 4 vCPUs (AMD EPYC).", "Together these used 35 vCPU-hours."]}}